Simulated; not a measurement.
{"formula": "NaBa2LaF8", "space_group": "I-4m2", "property": "electric field gradients and quadrupole couplings", "method": {"name": "r²SCAN", "program": "dft", "known_error": "In our tests on 74 crystals, 83 quadrupole couplings of various elements lay typically 10% from the measured ones, and within 25% four times in five, though small ones can be far off."}, "notes": ["The gradients are for atoms at rest. Vzz is the tensor's principal value of largest size. A coupling is the size of eQVzz/h, for the isotope's tabulated quadrupole moment Q (Stone, IAEA, INDC(NDS)-0833, 2021). A site's number counts its element's sites in the structure's order.", "The remaining notes are on the crystal's structure and ground state.", "The gap of a halide in r²SCAN is typically 25 to 35% too narrow, by our tests."], "structure": {"cell": {"a": 5.976, "c": 11.861}, "sites": [["Na", "2a", 0, 0, 0], ["Ba", "2b", 0, 0, 0.5], ["Ba", "2c", 0, 0.5, 0.25], ["La", "2d", 0, 0.5, 0.75], ["F", "16j", 0.2315, 0.2609, 0.8698]], "relaxed_in": "r²SCAN", "starting_structure": "a calculated one from the Alexandria database"}, "values": {"sites": {"Na": {"Vzz_1e21_V_per_m2": -0.146, "asymmetry": 0.0, "Vzz_axis": "along c", "isotope": "23Na", "quadrupole_coupling_size_MHz": 0.366, "highest_NQR_line_MHz": 0.183}, "Ba1": {"Vzz_1e21_V_per_m2": 0.26, "asymmetry": 0.0, "isotope": "137Ba", "quadrupole_coupling_size_MHz": 1.46, "highest_NQR_line_MHz": 0.731}, "Ba2": {"Vzz_1e21_V_per_m2": 6.37, "asymmetry": 0.0, "isotope": "137Ba", "quadrupole_coupling_size_MHz": 36.3, "highest_NQR_line_MHz": 18.2}, "La": {"Vzz_1e21_V_per_m2": -1.15, "asymmetry": 0.0, "isotope": "139La", "quadrupole_coupling_size_MHz": 5.74, "highest_NQR_line_MHz": 1.23}, "F": {"Vzz_1e21_V_per_m2": 1.3, "asymmetry": 0.18}}}, "ground_state": {"method": "r²SCAN", "program": "dft", "energy_above_hull_meV_per_atom": 44, "magnetic_order": "none"}, "run_times": {"this_property": ["r²SCAN single point with electric field gradients (12 atoms, 200 k-points): 19 s on 4 vCPUs (Intel Xeon)."]}}